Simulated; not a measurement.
{"material": "WAlB", "structure_type": "MoAlB type", "space_group": "Cmcm (63)", "method": "Plane-wave PAW DFT, on a perfect, fully ordered crystal. r²SCAN, PBEsol and RPBE each relaxed it at 0 K within its space group, and searched its primitive cell for a lower electronic or magnetic state. Each keeps its own lattice. The main method is r²SCAN, whose lattice and moments any further method takes, with no such search. Spin–orbit coupling is left out unless it's named. The linearised Boltzmann equation was solved with harmonic phonons and their couplings from density-functional perturbation theory. It leaves out thermal expansion, anharmonicity, defects, and scattering by other electrons or by spins. A mean resistivity is that of the mean conductivity. A mean free path is the Fermi surface's ρλ over the resistivity, unless it's weighted by the current.", "lab_check": "This method missed its lab check. At room temperature the main method differed from the measured phonon-limited resistivities of 10 compounds by a factor of 1.6 on average (7 too low). Studies of one compound can differ by 70%. It differed from 16 less certain values, most of which include defects' resistance, by a factor of 1.9 on average (15 too low).", "conventional_cell_by_method": {"r²SCAN": {"a_A": 3.2034, "b_A": 13.911, "c_A": 3.1062}, "PBEsol": {"a_A": 3.1933, "b_A": 13.9079, "c_A": 3.1022}, "RPBE": {"a_A": 3.2387, "b_A": 14.0601, "c_A": 3.1352}}, "primitive_cell_in_r²SCAN": {"vectors_A": [[1.6017, -6.9555, 0.0], [1.6017, 6.9555, 0.0], [0.0, 0.0, 3.1062]], "fractional_sites": [["Al", 0.6999, 0.3001, 0.25], ["Al", 0.3001, 0.6999, 0.75], ["B", 0.5345, 0.4655, 0.25], ["B", 0.4655, 0.5345, 0.75], ["W", 0.0902, 0.9098, 0.75], ["W", 0.9098, 0.0902, 0.25]]}, "by_method": {"r²SCAN": {"resistivity_uohm_cm": {"295 K": {"along a": 11.8, "along b": 56.0, "along c": 20.2, "mean": 19.7}, "373 K": {"along a": 15.7, "along b": 74.6, "along c": 26.9, "mean": 26.3}, "673 K": {"along a": 29.8, "along b": 145.0, "along c": 51.3, "mean": 50.1}}, "at_295_K": {"mean_free_path_nm": {"along a": 12.0, "along b": 9.52, "along c": 11.9}, "current_weighted_mean_free_path_nm": {"along a": 13.8, "along b": 10.5, "along c": 13.9}}, "on_the_0_K_Fermi_surface": {"electron_phonon_coupling": 0.252, "transport_coupling": {"along a": 0.252, "along b": 0.271, "along c": 0.246}, "log_mean_phonon_meV": 24.6, "squared_plasma_energy_eV2": {"along a": 20.3, "along b": 4.76, "along c": 11.6}}}, "PBEsol": {"resistivity_uohm_cm": {"295 K": {"along a": 11.6, "along b": 53.7, "along c": 19.9, "mean": 19.3}, "373 K": {"along a": 15.5, "along b": 71.6, "along c": 26.5, "mean": 25.8}, "673 K": {"along a": 29.4, "along b": 140.0, "along c": 50.6, "mean": 49.3}}, "at_295_K": {"mean_free_path_nm": {"along a": 11.8, "along b": 9.34, "along c": 11.5}, "current_weighted_mean_free_path_nm": {"along a": 13.6, "along b": 10.4, "along c": 13.4}}, "on_the_0_K_Fermi_surface": {"electron_phonon_coupling": 0.256, "transport_coupling": {"along a": 0.251, "along b": 0.272, "along c": 0.247}, "log_mean_phonon_meV": 23.8, "squared_plasma_energy_eV2": {"along a": 20.5, "along b": 4.98, "along c": 11.8}}}, "RPBE": {"resistivity_uohm_cm": {"295 K": {"along a": 13.2, "along b": 59.6, "along c": 22.3, "mean": 21.8}, "373 K": {"along a": 17.5, "along b": 79.1, "along c": 29.6, "mean": 29.0}, "673 K": {"along a": 33.1, "along b": 153.0, "along c": 56.1, "mean": 55.0}}, "at_295_K": {"mean_free_path_nm": {"along a": 10.7, "along b": 8.8, "along c": 10.6}, "current_weighted_mean_free_path_nm": {"along a": 12.3, "along b": 9.71, "along c": 12.2}}, "on_the_0_K_Fermi_surface": {"electron_phonon_coupling": 0.263, "transport_coupling": {"along a": 0.261, "along b": 0.28, "along c": 0.256}, "log_mean_phonon_meV": 22.8, "squared_plasma_energy_eV2": {"along a": 19.1, "along b": 4.68, "along c": 11.1}}}, "r²SCAN with spin–orbit coupling": {"resistivity_uohm_cm": {"295 K": {"along a": 14.0, "along b": 67.7, "along c": 24.5, "mean": 23.6}, "373 K": {"along a": 18.5, "along b": 90.1, "along c": 32.4, "mean": 31.3}, "673 K": {"along a": 34.4, "along b": 174.0, "along c": 60.3, "mean": 58.4}}, "at_295_K": {"mean_free_path_nm": {"along a": 11.3, "along b": 8.88, "along c": 11.0}, "current_weighted_mean_free_path_nm": {"along a": 13.3, "along b": 9.83, "along c": 13.3}}, "on_the_0_K_Fermi_surface": {"electron_phonon_coupling": 0.251, "transport_coupling": {"along a": 0.249, "along b": 0.271, "along c": 0.247}, "log_mean_phonon_meV": 24.4, "squared_plasma_energy_eV2": {"along a": 16.6, "along b": 3.9, "along c": 9.48}}}}, "mean_resistivity_at_295_K": {"range_across_methods_as_percent_of_their_mean": 20.0, "over_copper's_in_the_same_functional": {"r²SCAN": 11.9, "PBEsol": 11.9, "RPBE": 11.7, "r²SCAN with spin–orbit coupling": 14.3}}, "convergence_in_r²SCAN_at_295_K": {"meshes": {"electrons": [20, 20, 20], "phonons": [5, 5, 5], "scattering": [20, 20, 20]}, "compared_with": "only a scattering mesh of half the divisions", "largest_change_of_the_resistivity_along_an_axis_percent": -0.7}, "run_times": ["r²SCAN relaxation of the crystal, with a search for lower electronic states, in the DFT code (6 atoms): 145 s on 32 vCPUs (AMD EPYC).", "PBEsol relaxation of the crystal, with a search for lower electronic states, in the DFT code (6 atoms): 108 s on 32 vCPUs (AMD EPYC).", "RPBE relaxation of the crystal, with a search for lower electronic states, in the DFT code (6 atoms): 55 s on 32 vCPUs (AMD EPYC).", "r²SCAN phonons and phonon-limited resistivity, in the DFT code, 2 runs (6 atoms): 2,968 to 3,628 s each on 32 vCPUs (AMD EPYC).", "PBEsol phonons and phonon-limited resistivity, in the DFT code, 2 runs (6 atoms): 1,677 to 2,090 s each on 32 vCPUs (Intel Xeon).", "RPBE phonons and phonon-limited resistivity, in the DFT code, 2 runs (6 atoms): 1,684 to 2,684 s each on 32 vCPUs (AMD EPYC, Intel Xeon).", "r²SCAN with spin–orbit coupling phonons and phonon-limited resistivity, in the DFT code, 2 runs (6 atoms): 961 to 973 s each on one H100."]}